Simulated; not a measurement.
{"formula": "Cu2B2SeS3", "space_group": "C2", "property": "point defect", "of": {"defect": "N on Se's site"}, "method": {"name": "HSE06 supercell at one k-point, with the atoms held where r²SCAN left them after a search in PBEsol, and corrected for its size", "program": "VASP 6.6.1, with our DFT code for the band gap and the permittivities, and pydefect 0.10.1 for the correction", "known_error": "Only two deep acceptors' levels were checked, which were 0.06 and 0.13 eV deeper than measured."}, "notes": ["Charges from +1 to −1 were calculated, in a supercell of 64 atoms whose images lie 10.2 Å apart. There, at one mean-value k-point, away from Γ, VASP relaxed eight defect structures with PBEsol, and then, with r²SCAN, the best at each charge that the defect held. A relaxation stops, often at its first step in the second functional, once it is predicted to gain under 4 meV more in the first or 8 meV in the second, and that gain is counted. One that runs out of steps may have up to 50 meV left. The size correction (after Kumagai and Oba) uses a static permittivity of 9.2 to 9.5 by axis.", "Only the nearest neighbours are listed, so longer bonds may be left out.", "The remaining notes are on the crystal's structure and ground state.", "r²SCAN puts Cu's and Ag's filled d levels too high, so such a compound's gap is typically 0.6 to 1.1 eV too narrow, and can close."], "caution": "Some of these results are doubtful; see the notes after them.", "structure": {"cell": {"a": 10.436, "b": 5.014, "c": 5.116, "beta": 118.37}, "sites": [["Cu", "4c", 0.1335, 0, 0.8728], ["B", "4c", 0.1283, 0.5226, 0.3879], ["Se", "2a", 0, 0.3104, 0], ["S", "2b", 0, 0.7168, 0.5], ["S", "4c", 0.2499, 0.7674, 0.3059]], "relaxed_in": "r²SCAN", "starting_structure": "a calculated one from the Open Quantum Materials Database"}, "values": {"host_band_gap_eV": 2.57, "stable_charges": [0, -1], "transition_levels": [{"charges": "0/-1", "above_valence_band_eV": 0.09, "below_conduction_band_eV": 2.48, "kind": "shallow acceptor"}]}, "ground_state": {"method": "r²SCAN", "program": "our DFT code", "energy_above_hull_meV_per_atom": 21, "magnetic_order": "none"}, "notes_on_the_results": {"notes": ["VASP then ran HSE06 on two of the defect's structures and on the perfect cell, with the atoms held. Those are the states that were stable in r²SCAN or might become so, and the hybrid hasn't tested any other charge. The valence-band top is the perfect cell's highest level, moved by r²SCAN's step from its k-point to the true top, and the gap of 2.6 eV is HSE06's by our DFT code.", "As the Fermi level rises through the gap, the defect's charge goes from 0 to −1. (0/−1) is shallow: no deeper state of its hole was found, and a hydrogen-like model with a calculated band mass of 0.57 free-electron masses binds it by roughly 0.089 eV. No positive state was found to be stable in the gap.", "Counting from the valence-band top, the study from r²SCAN's energies, in the same gap, has (0/−1) shallow, about 0.089 eV from the valence-band top by a hydrogen-like model.", "At a charge of −1, it has 2 B at 1.48 Å and 2 Cu at 2.08 to 2.11 Å, where Se had 2 B at 2.08 Å and 2 Cu at 2.38 Å, and lies 0.3 Å off the site.", "In HSE06 some of the charge is in a band at a charge of 0, so that state is left out.", "These further numbers aren't settled. A state at a charge of 0 isn't counted, since some of the charge is in a band. If it is counted, then by HSE06's own states, at 0 and −1, (0/−1) lies 0.13 eV above the valence-band top. The energy of so spread a hole depends on the cell. At its one k-point, the perfect crystal's highest filled level lies 0.21 eV below the valence-band top, and the hole gains up to 0.14 eV by exchange with itself.", "A shallow level's depth isn't the hybrid's own, since the model takes its mass and permittivity from the study in r²SCAN. HSE06 often makes so wide a gap too narrow, by a few tenths of an eV or, in the widest, by over 2 eV, so levels may lie further from one edge or both than is given, and one just inside the true gap may be missed."]}, "run_times": {"this_property": ["Our DFT code, r²SCAN single point (8 atoms, 75 k-points): 9 s on 4 vCPUs (AMD EPYC).", "Our DFT code, HSE06 single point with band energies (8 atoms, 75 k-points, bands at 3 k-points): 45 s on 16 vCPUs (AMD EPYC).", "Our DFT code, r²SCAN single point with band energies (8 atoms, 180 k-points, bands at 4 k-points): 15 s on 4 vCPUs (AMD EPYC).", "Our DFT code, r²SCAN DFPT Γ-point phonons, permittivity and Born charges with their ground state (8 atoms, 128 k-points, further k-points of its own for the field's response): 28 s on 16 vCPUs (AMD EPYC).", "pydefect, finite-size charge corrections, 8 runs: 2 to 3 s each on 4 vCPUs (AMD EPYC), summing to 22 s.", "Its runs, timed or not, include those on the perfect crystal, and the semilocal search for the defect's structures."]}}